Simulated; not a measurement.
{"formula": "CoIr3", "space_group": "C2/m", "property": "band gap", "method": {"name": "HSE06, without phonons or spin–orbit coupling", "program": "dft", "known_error": "In our tests HSE06 closed several narrow gaps, of up to 0.3 eV, and an optical one of 0.75 eV. A zero can also be false where the real crystal has a lower symmetry."}, "notes": ["The remaining notes are on the crystal's structure and ground state.", "r²SCAN puts the magnetic metals Cr, Fe and Co too low in energy beside many of their compounds, so one that has been made can seem unstable, most of all where that element is among its competing phases.", "r²SCAN can give a metal moments that are too large, or that the real one lacks, and can choose the wrong order."], "structure": {"cell": {"a": 8.836, "b": 2.693, "c": 4.62, "beta": 100.29}, "sites": [["Co", "2a", 0, 0, 0], ["Ir", "2d", 0, 0.5, 0.5], ["Ir", "4i", 0.2507, 0, 0.7532]], "relaxed_in": "r²SCAN", "starting_structure": "a calculated one from the Alexandria database"}, "values": {"band_gap_eV": 0.0}, "ground_state": {"method": "r²SCAN", "program": "dft", "energy_above_hull_meV_per_atom": 4, "band_gap_eV": 0.0, "band_gap_with_spin_orbit_eV": 0.0, "magnetic_order": "antiferromagnetic"}, "run_times": {"this_property": ["HSE06 single point with band energies (16 atoms, 72 k-points, bands at 11 k-points, spin-polarised): 17 min on 16 vCPUs (AMD EPYC).", "HSE06 single point, with its SCF unconverged (16 atoms, 72 k-points, spin-polarised): 5.5 min on 16 vCPUs (AMD EPYC).", "HSE06 single point (16 atoms, 72 k-points, spin-polarised): 14 min on 16 vCPUs (AMD EPYC).", "Together these used 9.8 vCPU-hours."]}}